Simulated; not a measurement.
{"formula": "AuTe2Br", "space_group": "Cm", "property": "optical response and colour of a metal", "method": {"name": "r²SCAN+rVV10", "program": "dft", "known_error": "In our tests on 21 metals, its reflectance near 633 nm missed the measured one by 4 percentage points in the median, but by 19 to 28 in copper, TiN and AuAl₂, and in an earlier test by 38 in VN."}, "notes": ["The spectrum is that of independent particles, without local fields or spin–orbit coupling. The free electrons' damping isn't calculated, but taken as 0.1 eV. The transitions between bands are smeared by 0.1 eV, and their lifetimes, which would smooth peaks and dips, are left out.", "A reflectance is a flat surface's at normal incidence, and the colour is that of its mirror reflection in daylight. They and ε are means over polarisations. The film is free-standing and has that mean ε, and the sunlight is AM1.5G. The sphere is far smaller than the wavelength, and a value for a range is a mean over photon energy.", "r²SCAN+rVV10 puts the filled d bands of Au too high, so any transitions from them begin too low, in a true metal by some tenths of an eV."], "caution": "Some of these results are doubtful; see the notes after them.", "values": {"unscreened_plasma_energy_of_free_electrons_eV": null, "polarisation_of_plasmon_and_onset": "none, as they are those of the mean ε", "lowest_plasmon_eV": null, "interband_onset_eV": 0.54, "reflectance_percent": {"450 nm": 46, "550 nm": 46, "633 nm": 51, "650 nm": 51}, "permittivity_at_633_nm": {"ε1": 7.8, "ε2": 18}, "interband_ε2": {"0.5 eV": 0.54, "0.75 eV": 5.2, "1 eV": 10, "1.25 eV": 13, "1.5 eV": 19, "2 eV": 18, "3 eV": 15, "5 eV": 6.7}, "colour_CIELAB": {"L*": 74, "a*": 3, "b*": 1, "C*": 3}, "sunlight_absorbed_by_an_opaque_piece_percent": 53, "daylight_through_a_10_nm_film_percent": 29, "width_of_hyperbolic_range_eV": 0.56, "absorption_of_a_small_sphere_in_water_um2_per_um3": {"400 to 700 nm": 16, "700 to 1350 nm": 2.4}, "mean_interband_ε2_from_800_to_2500_nm": 9.9}, "structure": {"cell": {"a": 12.896, "b": 4, "c": 4.809, "beta": 105.98}, "sites": [["Au", "2a", 0, 0, 0], ["Te", "2a", 0.4136, 0, 0.6335], ["Te", "2a", 0.5864, 0, 0.3626], ["Br", "2a", 0.2375, 0, 0.9171]], "relaxed_in": "r²SCAN+rVV10", "starting_structure": "a calculated one from the Open Quantum Materials Database"}, "ground_state": {"method": "r²SCAN+rVV10", "program": "dft", "energy_above_hull_meV_per_atom": 18, "magnetic_order": "none"}, "notes_on_the_results": {"notes": ["In this method it is a semimetal, whose few free carriers depend on how the Fermi level is smeared. Their plasma energy comes out about 0.9 eV (1.1 along b, 1.0 at 28° from c and 0.4 at 12° from a), which is too rough to count as a value, and the plasmon gets none either.", "Up to 8 eV, the mean ε₂ of the transitions between bands has a local peak of 20 at 1.7 eV. It first reaches 1 at 0.54 eV.", "At 633 nm, by axis, ε is −3.4 + 15i along b, 7.8 + 23i at 29° from c and 19 + 16i at 13° from a. Depending on the polarisation, the reflectance runs from 46 to 54%, a contrast of 8 points.", "Between 0.5 and 5 eV, a small sphere of it in water absorbs with its most prominent peak at 4.80 eV, where its cross-section for each volume is 124 μm² per μm³ and ε is −3.5 + 1.8i for the polarisation that absorbs most. The sphere's plasmon needs ε₁ near −3.5 and a small ε₂.", "From 3.86 eV to 4.42 eV the crystal is hyperbolic: ε₁ is negative for one polarisation and positive for another, and in both larger in size than ε₂. The loss matters least at 4.17 eV, where ε is −11 + 6.5i at 28° from a and 6.4 + 4.0i along b. Its lower end is set by the negative ε₁, and just beyond it ε is −12 + 12i at 28° from a. Its upper end is set by the positive ε₁, and just beyond it ε is 7.0 + 7.1i along b.", "The remaining notes are on the crystal's structure and ground state.", "The crystal lies 18 meV per atom above another structure of this formula, one built by analogy with a form of AuTe₂Cl, in space group Cmcm."]}, "run_times": {"this_property": ["r²SCAN+rVV10 single point with independent-particle optics (4 atoms, 540 k-points, 270-point k-mesh for the optics, 63 bands, k·p interpolation between the k-points): 2.0 min on 4 vCPUs (Intel Xeon)."]}}